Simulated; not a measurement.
{"formula": "Sr2MgWO6", "space_group": "I4/m", "property": "point defect", "of": {"defect": "Li on Sr's site"}, "method": {"name": "r²SCAN supercell at one k-point, searched from several starting structures in PBEsol, corrected for its size, and set against HSE06's band edges", "program": "VASP 6.6.1, with our DFT code for the band edges and the permittivity, and pydefect 0.10.1 for the correction", "known_error": "Twenty-four acceptors' levels were 0.26 eV from measured ones on average, and mostly too deep, and localised holes were up to 0.8 eV too deep; formation energies were 0.5 eV off for Schottky and Frenkel pairs, nearly all in halides, and a like calculation of neutral oxygen vacancies was 0.8 eV off."}, "notes": ["Charges from +3 to −1 were calculated, in a supercell of 60 atoms whose images lie 9.7 Å apart. There, at one mean-value k-point, away from Γ, VASP relaxed 15 defect structures with PBEsol, and then, with r²SCAN, the best at each charge that the defect held. A relaxation stops, often at its first step in the second functional, once it is predicted to gain under 4 meV more in the first or 8 meV in the second, and that gain is counted. One that runs out of steps may have up to 50 meV left. The size correction (after Kumagai and Oba) uses a static permittivity of 19 to 22 by axis.", "Only the nearest neighbours are listed, so longer bonds may be left out. In such a compound of W, HSE06's gap may be too wide as well as too narrow, and the levels' depths err with it. The edges' error also passes into the formation energies of charged states, and of those with a shallow or localised carrier.", "The remaining notes are on the crystal's structure and ground state.", "In a wide-gap oxide of Ti, V, Nb, Ta, Mo or W, the gap in r²SCAN is typically 0 to 15% below the measured edge of absorption, by our tests."], "caution": "Some of these results are doubtful; see the notes after them.", "values": {"host_band_gap_eV": 4.46, "stable_charges": null, "transition_levels": [{"charges": "+2/+1", "above_valence_band_eV": null, "below_conduction_band_eV": null}, {"charges": "+1/0", "above_valence_band_eV": null, "below_conduction_band_eV": null}, {"charges": "0/-1", "above_valence_band_eV": 0.88, "below_conduction_band_eV": 3.58, "kind": "hole localised at the defect"}], "formation_energy_with_fermi_level_at_valence_band_top_eV": {"+2": 0.82, "+1": null, "0": 2.35, "-1": 3.22}, "formation_energy_with_fermi_level_in_mid_gap_eV": 0.99, "growth_for_these_energies": {"favours_the_defect": "most", "chemical_potentials_from_elements_at_0_K_eV": {"Li": -2.83, "Sr": -5.8}, "in_equilibrium_with": ["O₂ gas at 1000 K and 1 bar", "solid MgO from the Materials Project", "solid Li₄WO₅ (structure by analogy)", "solid SrWO₄ from the Materials Project"]}, "unpaired_electrons": {"+2": 1, "+1": 0, "0": 1, "-1": 0}, "capture_of_a_carrier": {"charge_before": 0, "captures": "electron", "zero_phonon_line_eV": 3.58, "relaxation_energy_eV": 1.34, "mean_phonon_energy_meV": 51, "huang_rhys_factor": 26.6, "classical_barrier_to_nonradiative_capture_eV": 0.93, "emission_peak_if_radiative_eV": 2.24, "emission_width_at_300_K_eV": 0.71}}, "structure": {"cell": {"a": 5.57, "c": 7.971}, "sites": [["Sr", "4d", 0, 0.5, 0.25], ["Mg", "2a", 0, 0, 0], ["W", "2b", 0, 0, 0.5], ["O", "4e", 0, 0, 0.259], ["O", "8h", 0.2238, 0.2946, 0]], "relaxed_in": "r²SCAN", "starting_structure": "a calculated one from the Materials Project"}, "ground_state": {"method": "r²SCAN", "program": "our DFT code", "energy_above_hull_meV_per_atom": 0, "magnetic_order": "none"}, "notes_on_the_results": {"notes": ["Aligned by the mean electrostatic potential, HSE06's valence-band top lies 0.74 eV below r²SCAN's, and its conduction-band bottom 0.38 eV above r²SCAN's, whose gap is 3.34 eV with the supercell's settings. These values leave out spin–orbit coupling, which narrows the ground state's gap by 0.02 eV. Unless it is said below, a deep level stays put while those edges move, so its depth changes by that edge's shift.", "At the level (0/−1) the hole is localised on a single O (one with 1 Mg, 3 Sr and 1 W neighbours). Its energy is taken from the orbital that it empties, in the distorted cell with that orbital filled, since r²SCAN would spread it out, and moves with the valence-band top from r²SCAN to HSE06.", "At a charge of −1, it has 6 O at 1.99 to 2.92 Å, where Sr had 12 O at 2.61 to 3.01 Å (of which 6 O are now 3.08 to 3.70 Å away), and lies 0.9 Å off the site. At a charge of +2, with one unpaired electron and 69% of the atoms' spin on two O, it has 7 O at 2.03 to 2.84 Å, where Sr had 12 O at 2.61 to 3.01 Å (of which 5 O are now 3.02 to 3.58 Å away), and lies 0.8 Å off the site, and one O atom has moved 1.6 Å off its site, and two O have formed a bond of 1.41 Å. At a charge of 0 the defect has the localised hole. 69% of its orbital is on one O, with 18% on another O nearby. The first O's bond to W, of 1.88 Å, lengthens by 0.18 Å, its bond to Mg, of 2.04 Å, lengthens by 0.02 Å, and its 3 bonds to Sr, of 2.61 to 2.94 Å, change by between −0.08 and +0.12 Å.", "At a charge of +1 it or the atoms near it can rearrange, but the best such structure that was found misses being stable by 0.19 eV where it comes nearest: it has 8 O at 2.02 to 3.18 Å, where Sr had 12 O at 2.61 to 3.01 Å (of which 4 O are now 3.10 to 3.50 Å away), and lies 0.6 Å off the site, and one O atom has moved 1.5 Å off its site, and two O have formed a bond of 1.51 Å.", "At a charge of 0 the defect can capture an electron from the conduction-band bottom, which frees 3.58 eV. The atoms then move, by 3.5 amu^½ Å in mass-weighted distance, and give 1.34 eV to phonons, so the emission peaks at 2.24 eV. Of that relaxation, 0.39 eV is the correction for the cell's size, mostly for the ions' polarisation beyond it. The motion and its forces are only those within the cell. By the forces that set off that motion, the phonons' mean energy is 51 meV, and so the Huang–Rhys factor is 27. That makes the band 0.61 eV wide at half its height in the cold, and 0.71 eV at 300 K. The two states' parabolas cross 0.93 eV up, which is the classical barrier to capture without light. Any error in HSE06's gap passes into these energies. Stiff modes rule the phonons' mean energy, so the Huang–Rhys factor is a lower bound. The electron is taken from its band's edge, though by this method it first traps itself in this crystal, by 0.40 eV, which would lower the zero-phonon line by as much. In our tests in GaN, this method's emission peaks were 0.15 to 0.9 eV too low.", "The closed shell at a charge of +1 came out unstable beside a stable open one, from whose structure it wasn't started. So a lower form or spin of it may have been missed, and its energy and levels aren't settled. By this method a hole also traps itself in the perfect crystal, by 0.57 eV, so no more than the rest of its depth binds it to the defect.", "These numbers aren't settled, and are only for information. The charges that came out stable are +2, 0 and −1. With the Fermi level at the valence-band top, the formation energy came out at 1.78 eV at a charge of +1. Counted from the valence-band top, the runs put the level (+2/0) at 0.76 eV.", "O₂ is taken as no richer than at 1000 K and 1 bar, and all else is at 0 K. With the Fermi level less than 1.24 eV below the conduction-band bottom its energy is below zero, so it would form until it had pushed the Fermi level back."]}, "run_times": {"this_property": ["Our DFT code, HSE06 single point with band energies (10 atoms, 4×4×4 k-mesh, bands at 5 k-points): 20 s on 16 vCPUs (AMD EPYC).", "Our DFT code, r²SCAN single point with band energies (10 atoms, 6×6×6 k-mesh, bands at 4 k-points): 6 s on 4 vCPUs (AMD EPYC).", "Our DFT code, r²SCAN DFPT Γ-point phonons, permittivity and Born charges with their ground state (10 atoms, 4×4×4 k-mesh, further k-points of its own for the field's response): 9 s on 16 vCPUs (AMD EPYC).", "pydefect, finite-size charge corrections, 29 runs: 2 to 3 s each on 4 vCPUs, summing to 69 s.", "Its runs, timed or not, include those on the perfect crystal, and any on an element, but not those behind its hull of competing phases."]}}